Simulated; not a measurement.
{"formula": "Sc4Os7Ge6", "space_group": "Im-3m", "property": "electric field gradients and quadrupole couplings", "method": {"name": "r²SCAN", "program": "dft", "known_error": "These runs use the DFT code's usual PAW data, as the ground state did."}, "notes": ["The gradients are for atoms at rest. Vzz is the tensor's principal value of largest size. A coupling is the size of eQVzz/h, for the isotope's tabulated quadrupole moment Q (Stone, IAEA, INDC(NDS)-0833, 2021). A site's number counts its element's sites in the structure's order.", "Spin–orbit coupling is left out, which can move the gradients at and beside Os. In our tests it moved some heavy elements' by next to nothing, and Bi's in Bi₂Se₃ by over half.", "The gradients are those of the magnetic state, whose order, uneven filling of the orbitals or slight distortion can give a site a gradient or an asymmetry that the structure's symmetry forbids. Where it makes a site's atoms differ, the largest is given. An NQR line leaves out the hyperfine field of that order, which would split it."], "caution": "Some of these results are doubtful; see the notes after them.", "structure": {"cell": {"a": 8.132}, "sites": [["Sc", "8c", 0.25, 0.25, 0.25], ["Os", "2a", 0, 0, 0], ["Os", "12d", 0.25, 0, 0.5], ["Ge", "12e", 0.3063, 0, 0]], "relaxed_in": "r²SCAN", "starting_structure": "a calculated one from the Materials Project"}, "values": {"sites": {"Sc": {"Vzz_1e21_V_per_m2": 7.16, "asymmetry": 0.0, "isotope": "45Sc", "quadrupole_coupling_size_MHz": 38.1, "highest_NQR_line_MHz": 8.17}, "Os1": {"Vzz_1e21_V_per_m2": 0.0}, "Os2": {"Vzz_1e21_V_per_m2": 0.4, "asymmetry": 0.0, "Vzz_axis": "along ⟨100⟩", "isotope": "189Os", "quadrupole_coupling_size_MHz": 8.38, "highest_NQR_line_MHz": 4.19}, "Ge": {"Vzz_1e21_V_per_m2": -3.25, "asymmetry": 0.0, "isotope": "73Ge", "quadrupole_coupling_size_MHz": 15.4, "highest_NQR_line_MHz": 2.56}}}, "ground_state": {"method": "r²SCAN", "program": "dft", "energy_above_hull_meV_per_atom": 29, "magnetic_order": "ferromagnetic", "kind_of_order_is_decided_in_this_method": false}, "notes_on_the_results": {"notes": ["At Os2, a coarser mesh of k-points changes the gradient by 12%.", "By Löwdin's projections in the DFT code, Os2's d orbitals hold 7.09 electrons, and dxy + dx²−y² − (dxz + dyz)/2 − dz² is +0.25, with z along the axis of Vzz. These counts move charge from anions to cations, so they compare only between sites with like neighbours, and to about 0.03 electron. A positive imbalance makes Vzz more positive, but uneven p orbitals, which aren't counted, often outweigh it.", "At Sc and Ge, a coarser mesh of k-points may change the gradient by up to a quarter, or by 0.04 × 10²¹ V/m² where it is small.", "We haven't compared a gradient at Os2 with measurement, so the known error doesn't cover it.", "The remaining notes are on the crystal's structure and ground state.", "The magnetic order is undecided, since the lowest states are too close to rank with confidence. DFT often gives a metal weak moments that the real one lacks, so this one's may not be real.", "The moments vanish in a run with spin–orbit coupling, so the magnetic order that is given may exist only without it."]}, "run_times": {"this_property": ["r²SCAN single point with electric field gradients (17 atoms, 9×9×9 k-mesh, spin-polarised): 2.7 min on 4 vCPUs (Intel Xeon).", "r²SCAN single point with electric field gradients on a coarser k-mesh as a check (17 atoms, 7×7×7 k-mesh, spin-polarised): 2.2 min on 4 vCPUs (Intel Xeon).", "r²SCAN single point (17 atoms, 7×7×7 k-mesh, spin-polarised): 33 s on 16 vCPUs (AMD EPYC).", "Together these used 28 vCPU-minutes."]}}